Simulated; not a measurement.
{"formula": "Na5CaH7", "space_group": "Cmcm", "property": "band gap", "method": {"name": "HSE06, without phonons or spin–orbit coupling, but for the values that name the coupling", "program": "dft", "known_error": "In our tests on crystals other than halides to which it gave 4 to 6 eV, HSE06 missed 14 measured band gaps by 0.4 eV on average, nearly always too narrow, and 28 edges of absorption by as much, either way."}, "notes": ["HSE06's band edges were sought on its k-mesh, at points where the ground state's bands lie at or near their edges, and where its own levels pointed to a narrower gap. So a place that symmetry doesn't fix is usually taken from those bands, and is only rough.", "Coordinates of k are in the reciprocal axes of the conventional cell."], "values": {"band_gap_eV": 4.19, "gap_type": "indirect", "valence_top_at": "near k = (0.3, 0, 0.33)", "conduction_bottom_at": "Γ", "least_direct_gap_eV": 4.37, "least_direct_gap_at": "near k = (0, 0, 0.17)", "band_gap_with_spin_orbit_eV": 4.19}, "structure": {"cell": {"a": 3.343, "b": 11.118, "c": 19.085}, "sites": [["Na", "4a", 0, 0, 0], ["Na", "8f", 0, 0.2753, 0.0759], ["Na", "8f", 0, 0.4569, 0.6515], ["Ca", "4c", 0, 0.8032, 0.25], ["H", "4c", 0, 0.4375, 0.25], ["H", "8f", 0, 0.0942, 0.6189], ["H", "8f", 0, 0.1975, 0.1833], ["H", "8f", 0, 0.3656, 0.5369]], "relaxed_in": "r²SCAN", "starting_structure": "a calculated one from the Alexandria database"}, "ground_state": {"method": "r²SCAN", "program": "dft", "energy_above_hull_meV_per_atom": 31, "band_gap_eV": 3.58, "magnetic_order": "none"}, "notes_on_the_results": {"notes": ["Spin–orbit coupling doesn't change the gap in r²SCAN on this structure, and so is taken not to change HSE06's."]}, "run_times": {"this_property": ["HSE06 single point with band energies (26 atoms, 20 k-points, bands at 5 k-points): 17 s on 16 vCPUs (Intel Xeon).", "r²SCAN+SOC single point with band energies (26 atoms, 40 k-points, with a search for the band edges over many further k-points): 29 s on 16 vCPUs (Intel Xeon).", "Together these used 12 vCPU-minutes.", "Of these, the runs added for a study of the band edges with spin–orbit coupling (methods run: r²SCAN+SOC) used 7.7 vCPU-minutes.", "A calculation may also rest on runs that weren't added for it."]}}